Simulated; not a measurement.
{"formula": "Ag2Au8Zn", "space_group": "C2/m", "property": "orbital make-up of the electronic states", "method": {"name": "r²SCAN, with Löwdin's projections of the states", "program": "our DFT code", "known_error": "In our tests on 61 crystals, our DFT code and VASP agreed within 0.05 eV on a centre and 1 point on a share nine times in ten, but another choice of orbitals often changes a share by 10 to 60% of itself, and typically moves a centre by 0.1 eV, or by 0.3 for an early metal's d and 0.7 for a metal's p."}, "notes": ["Our DFT code projects the states on free atoms' orbitals, made orthogonal by Löwdin's method, and our own script averages over energy, so counts and shares are approximate.", "A shell's centre is the mean energy of the middle 80% of its filled states, over all its element's atoms, and its marks are the means around their 10% and 90% points. Its count includes its share of the bonds, so a formally empty shell has one too.", "In our tests against measurement (in arXiv:1505.05245 and arXiv:2007.11150), r²SCAN put the d states of Zn and Cd 1.6 to 3.2 eV too high.", "Energies are from the Fermi level, and states are counted down to −12 eV, or −17 for Zn 3d. A shell may have gaps between its marks, so its centre is a mean and needn't be a level. Weight in a distant band can pull a mark far out, and the centre too.", "Densities of states are of both spins, and are converged to about 5%, except beside narrow peaks and in dips. Those at the Fermi level are averaged over about 0.1 eV, so beside a steep edge they take in its tail.", "These states are calculated without spin–orbit coupling, which would split Au 5d."], "caution": "Some of these results are doubtful; see the notes after them.", "values": {"filled_shells": {"Ag 4d": {"electrons_per_atom": 9.9, "centre_eV": -4.58, "lower_mark_eV": -6.3, "upper_mark_eV": -2.9}, "Au 5d": {"electrons_per_atom": 9.8, "centre_eV": -4.42, "lower_mark_eV": -6.4, "upper_mark_eV": -2.5}, "Zn 3d": {"electrons_per_atom": 10.0, "centre_eV": -7.76, "lower_mark_eV": -7.9, "upper_mark_eV": -6.8}}, "states_at_the_fermi_level_per_eV_per_atom": 0.25, "mean_states_per_eV_per_atom_in_ranges_from_the_fermi_level": {"−1.5 to 0 eV": 0.27, "−0.3 to 0 eV": 0.27, "0 to 0.3 eV": 0.25, "0 to 1.5 eV": 0.26}, "shares_at_the_fermi_level_percent": {"Au 5d": 21, "Ag 4d": 3, "the rest": 75}, "states_at_the_fermi_level_per_eV_per_atom_of_its_element": {"Ag 4d": 0.048, "Au 5d": 0.074, "Zn 3d": 0.005}}, "structure": {"cell": {"a": 14.741, "b": 4.107, "c": 6.472, "beta": 105.27}, "sites": [["Ag", "4i", 0.2754, 0, 0.3676], ["Au", "4i", 0.0896, 0, 0.4402], ["Au", "4i", 0.1798, 0, 0.9095], ["Au", "4i", 0.3651, 0, 0.8243], ["Au", "4i", 0.4548, 0, 0.2695], ["Zn", "2a", 0, 0, 0]], "relaxed_in": "r²SCAN", "starting_structure": "a calculated one from the Alexandria database"}, "ground_state": {"method": "r²SCAN", "program": "our DFT code", "energy_above_hull_meV_per_atom": 13, "magnetic_order": "none"}, "notes_on_the_results": {"notes": ["Within 1.5 eV of the Fermi level the density of states, per eV and atom and averaged over about 0.1 eV, is highest (0.29) at −0.40 eV. Within 1.5 eV of the Fermi level it is lowest (0.24) at −1.35 eV.", "The rest of the states lies in shells that aren't named, such as most elements' outer s, or in no orbital, as between the atoms. At the Fermi level it is so large that the named shells are a poor description. Most metals' empty p shells aren't projected on, so their neighbours' counts and shares take in part of that weight."]}, "run_times": {"this_property": ["Our DFT code, r²SCAN single point with density of states (11 atoms, 486 k-points, 3,179-point k-mesh for the density of states): 83 s on 16 vCPUs (AMD EPYC)."]}}